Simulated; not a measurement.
{"formula": "Li2TeO3", "space_group": "P-1", "property": "relaxed structure and formation energy", "method": {"name": "r²SCAN+rVV10", "program": "dft", "known_error": "On layered crystals in our tests, it missed measured formation enthalpies by 0.08 eV per atom and volumes by 1.9% on average. Its competing phases and elements may have used any of our builds. Put on one zero, their energies agreed within 0.13 meV per atom in nine of ten, but about one magnetic run in fifty ended in another state."}, "notes": ["A learned potential took the relaxation's first steps, and DFT finished it. No distortion of lower symmetry was looked for, except any that an order of spins or orbitals brings, so the crystal may be unstable against one.", "The values with spin–orbit coupling rest on a further run, with no atom moved. All the others leave it out.", "The hull is built from a list of measured and predicted phases of these elements, in the same method. Most of those were relaxed by a learned potential and then loosely by DFT, which in a few left the potential's cell as it was.", "A label such as Li1 counts that element's sites, in the structure's order.", "The formation energy is relative to bcc Li, trigonal Te and O₂ molecules.", "The gap in r²SCAN+rVV10 is typically 20 to 30% too narrow, by our tests."], "structure": {"cell": {"a": 4.992, "b": 5.359, "c": 6.933, "alpha": 73.67, "beta": 84.41, "gamma": 62.46}, "sites": [["Li", "2i", 0.0248, 0.3693, 0.3611], ["Li", "2i", 0.3395, 0.7371, 0.366], ["Te", "2i", 0.3198, 0.8733, 0.8273], ["O", "2i", 0.0625, 0.235, 0.6601], ["O", "2i", 0.3145, 0.1081, 0.2153], ["O", "2i", 0.361, 0.6391, 0.6603]], "relaxed_in": "r²SCAN+rVV10", "before_relaxation": {"source": "a calculated one from the Alexandria database", "space_group": "P-1", "cell": {"a": 5.248, "b": 5.477, "c": 7.311, "alpha": 75.81, "beta": 84.83, "gamma": 61.39}, "sites": [["Li", "2i", 0.0241, 0.3612, 0.3675], ["Li", "2i", 0.3386, 0.7313, 0.3707], ["Te", "2i", 0.3176, 0.8922, 0.8086], ["O", "2i", 0.05, 0.2445, 0.6558], ["O", "2i", 0.333, 0.0896, 0.2399], ["O", "2i", 0.3504, 0.6452, 0.6564]]}}, "values": {"formation_energy_eV_per_atom": -1.801, "energy_above_hull_meV_per_atom": 0, "cohesive_energy_eV_per_atom": 4.18, "band_gap_eV": 3.78, "gap_is_direct": false, "least_direct_gap_eV": 3.99, "density_g_per_cm3": 3.99, "volume_Å3_per_atom": 13.14, "magnetic_order": "none", "formation_energy_with_spin_orbit_eV_per_atom": -1.793, "band_gap_with_spin_orbit_eV": 3.77, "least_direct_gap_with_spin_orbit_eV": 3.98, "dimensions_of_bonding": 2, "is_polar": false, "nearest_neighbours_Å": {"Te–O": 1.86, "Li–O": 1.92}, "neighbours": {"Li1": "4 O at 1.92 to 1.99 Å [LiO₄, with angles of 96 to 128°]", "Li2": "4 O (2 at 1.92 and 2 at 1.96 Å) [LiO₄ tetrahedron, angles 97 to 126°]", "Te": "3 O (2 at 1.86 and 1 at 1.87 Å) [TeO₃ trigonal pyramid]", "O1": "1 Te at 1.86 Å and 3 Li (1 at 1.92, 1 at 1.96 and 1 at 1.99 Å)", "O2": "1 Te at 1.86 Å and 2 Li at 1.92 and 1.93 Å", "O3": "1 Te at 1.87 Å and 3 Li (1 at 1.92, 1 at 1.96 and 1 at 1.97 Å)"}, "shortest_distances_of_other_pairs_Å": {"Li–Li": 2.58}, "lowest_mixture_of_other_formulas": [{"formula": "Li4TeO5", "space_group": "P-1", "share_of_atoms": 0.667, "formation_energy_eV_per_atom": -1.954, "structure_is_from": "the Materials Project"}, {"formula": "Li2Te2O5", "space_group": "P2_1/c", "share_of_atoms": 0.3, "formation_energy_eV_per_atom": -1.579, "structure_is_from": "the Materials Project"}, {"formula": "Te", "share_of_atoms": 0.033}], "energy_above_that_mixture_meV_per_atom": -25}, "measured": ["Measured on Li2TeO3 (C2/m): volume 27.53 Å³/atom (diffraction)."], "notes_on_the_results": {"notes": ["Through its 4 O, each Li shares edges with 2 Li, and corners with 3 Li (Li–O–Li 102 to 104°) and 4 Te. Through its 3 O, Te shares corners with 8 Li.", "The strongest bonds, judged by their lengths, form layers, and the shortest contact between those is Te–O at 3.27 Å.", "Another structure of this formula, one from the Materials Project in space group C2/c, is level with the crystal, and has nearly the same volume.", "No moments survive from a start with parallel spins.", "The band gap is indirect, from a point near k = (0.08, 0.08, 0.36) to the zone-boundary point k = (0.5, 0.5, 0.5). The least direct gap lies at a point near k = (0.46, 0.43, 0.42). Here k is in the reciprocal axes of the conventional cell."]}, "run_times": {"relaxation_and_ground_state": ["The learned potential PET-MAD, first guess at the structure, which DFT may not use (12 atoms): 15 s on 4 vCPUs (Intel Xeon).", "r²SCAN+rVV10 single point (12 atoms, 75 k-points, spin-polarised): 7 s on 16 vCPUs (Intel Xeon).", "r²SCAN+rVV10 single point (12 atoms, 48 k-points): 15 s on 4 vCPUs (Intel Xeon).", "r²SCAN+rVV10 relaxation, 2 runs (12 atoms): 7 s (75 k-points, 10 steps) and 16 s (280 k-points, 2 steps) on 16 vCPUs.", "r²SCAN+rVV10 single point with band energies, 2 runs (12 atoms, 75 k-points): 3 s (bands at 45 k-points) and 4 s (bands at 236 k-points) on 16 vCPUs (AMD EPYC).", "r²SCAN+rVV10 single point with band energies (12 atoms, 75 k-points, bands at 15 k-points): 11 s on 4 vCPUs (Intel Xeon).", "r²SCAN+rVV10+SOC single point with band energies (12 atoms, 48 k-points, bands at 15 k-points): 13 s on 16 vCPUs (Intel Xeon).", "Together these used 16 vCPU-minutes."]}}